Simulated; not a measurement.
{"formula": "C16H20Gd2O20S2", "space_group": "P-1", "property": "relaxed structure and formation energy", "method": {"name": "r²SCAN+rVV10", "program": "dft", "known_error": "On molecular and organic crystals with hydrogen in our tests, none with a Hubbard U, it put 14 formation energies 0.1 eV per atom below their measured enthalpies, and made volumes 5% too small, on average. Its competing phases and elements may have used one too. Put on one zero, their energies agreed within 0.13 meV per atom in nine of ten, but about one magnetic run in fifty ended in another state."}, "notes": ["The hull is built from a list of measured and predicted phases of these elements, in the same method. Most of those were relaxed by a learned potential and then loosely by DFT, which in a few left the potential's cell as it was.", "The formula unit of a net moment is GdH₁₀C₈O₁₀S.", "The formation energy leaves out zero-point energy, which matters with so much hydrogen.", "An organic compound can lie far above the hull and still keep, since its bonds change only over high barriers.", "The groups are judged by their atoms' distances, and leave out bonds to metals.", "A label such as H1 counts that element's sites, in the structure's order.", "Our list of phases has no other structure of this formula, so none was compared.", "The gap in r²SCAN+rVV10 is typically 20 to 30% too narrow, by our tests.", "r²SCAN+rVV10 can choose the wrong magnetic order, or give one to a crystal that really has none."], "caution": "Some of these results are doubtful; see the notes after them.", "values": {"formation_energy_eV_per_atom": -1.019, "energy_above_hull_meV_per_atom": 116, "cohesive_energy_eV_per_atom": 5.05, "band_gap_eV": 3.78, "gap_is_direct": false, "least_direct_gap_eV": 3.8, "density_g_per_cm3": 2.56, "volume_Å3_per_atom": 9.84, "magnetic_order": "ferromagnetic", "kind_of_order_is_decided_in_this_method": false, "net_moment_μB_per_formula_unit": 7.0, "covalent_groups_of_non_metals_per_formula_unit": {"C7H4O5S": 2, "H2O": 6, "C2O4": 1}, "dimensions_of_bonding": 1, "is_polar": false, "nearest_neighbours_Å": {"H–O": 0.97, "H–C": 1.08, "C–O": 1.25, "C–C": 1.39, "O–S": 1.45, "Gd–O": 2.34}, "neighbours": {"Gd": "9 O (8 at 2.34 to 2.44 and 1 at 2.78 Å)", "H1, H2, H3 and H4": "1 C at 1.08 Å", "H5, H6, H8, H9 and H10": "1 O at 0.97 to 0.98 Å, facing 1 O at 1.77 to 1.99 Å (O–H···O 147 to 168°)", "H7": "1 O at 0.98 Å, facing 1 O at 1.61 Å (O–H···O 178°)", "C1 and C2": "2 O at 1.25 to 1.26 Å (120 to 127° apart) and 1 C at 1.49 to 1.55 Å", "C3": "3 C (1 at 1.39, 1 at 1.40 and 1 at 1.49 Å)", "C4": "2 C at 1.39 and 1.40 Å (120° apart) and 1 S at 1.78 Å", "C5, C6, C7 and C8": "1 H at 1.08 Å and 2 C at 1.39 Å (C–C–C 120 to 121°)", "O1": "1 S at 1.48 Å and 1 Gd at 2.42 Å", "O2": "1 C at 1.26 Å and 2 Gd at 2.37 and 2.78 Å", "O3, O4 and O5": "1 C at 1.25 to 1.26 Å and 1 Gd at 2.43 to 2.44 Å", "O6 and O9": "1 S at 1.45 to 1.47 Å", "O7, O8 and O10": "2 H at 0.97 to 0.98 Å (103 to 110° apart) and 1 Gd at 2.34 to 2.44 Å", "S": "3 O (1 at 1.45, 1 at 1.47 and 1 at 1.48 Å) and 1 C at 1.78 Å"}, "shortest_distances_of_other_pairs_Å": {"Gd–C": 3.0}, "lowest_mixture_of_other_formulas": [{"formula": "H2O", "space_group": "R-3", "share_of_atoms": 0.5, "formation_energy_eV_per_atom": -1.067, "structure_is_from": "the Materials Project"}, {"formula": "Gd2(CO3)3", "space_group": "I2_13", "share_of_atoms": 0.233, "formation_energy_eV_per_atom": -2.431, "structure_is_by_analogy": true}, {"formula": "C", "share_of_atoms": 0.208}, {"formula": "S", "share_of_atoms": 0.033}, {"formula": "CO2", "space_group": "Pa-3", "share_of_atoms": 0.025, "formation_energy_eV_per_atom": -1.384, "structure_is_from": "the Materials Project"}], "energy_above_that_mixture_meV_per_atom": 116}, "structure": {"cell": {"a": 7.654, "b": 8.547, "c": 10.277, "alpha": 71.01, "beta": 87.17, "gamma": 68.71}, "sites": [["Gd", "2i", 0.1697, 0.2243, 0.1084], ["H", "2i", 0.2212, 0.2408, 0.6343], ["H", "2i", 0.2581, 0.8314, 0.4022], ["H", "2i", 0.2687, 0.3361, 0.3848], ["H", "2i", 0.2871, 0.6328, 0.2696], ["H", "2i", 0.2561, 0.5518, 0.0697], ["H", "2i", 0.3003, 0.0399, 0.4262], ["H", "2i", 0.4495, 0.3885, 0.1329], ["H", "2i", 0.4319, 0.8799, 0.9722], ["H", "2i", 0.425, 0.0525, 0.8605], ["H", "2i", 0.4685, 0.0769, 0.344], ["C", "2i", 0.0883, 0.9158, 0.0324], ["C", "2i", 0.1765, 0.417, 0.8079], ["C", "2i", 0.2081, 0.4841, 0.6593], ["C", "2i", 0.2171, 0.6524, 0.5924], ["C", "2i", 0.2292, 0.3706, 0.5832], ["C", "2i", 0.2463, 0.7041, 0.4529], ["C", "2i", 0.2552, 0.424, 0.4433], ["C", "2i", 0.2641, 0.5905, 0.3782], ["O", "2i", 0.0212, 0.8803, 0.7153], ["O", "2i", 0.0578, 0.5148, 0.8657], ["O", "2i", 0.0877, 0.7738, 0.0223], ["O", "2i", 0.2177, 0.935, 0.0887], ["O", "2i", 0.2674, 0.2555, 0.8752], ["O", "2i", 0.2936, 0.9233, 0.6023], ["O", "2i", 0.3173, 0.4224, 0.102], ["O", "2i", 0.3394, 0.0847, 0.3338], ["O", "2i", 0.3339, 0.6739, 0.8144], ["O", "2i", 0.5101, 0.0768, 0.111], ["S", "2i", 0.2175, 0.7924, 0.6879]], "relaxed_in": "r²SCAN+rVV10", "before_relaxation": {"source": "a measured one from the Crystallography Open Database", "space_group": "P-1", "cell": {"a": 7.76, "b": 8.5, "c": 10.641, "alpha": 70.98, "beta": 87.9, "gamma": 70.32}, "sites": [["Gd", "2i", 0.1661, 0.2241, 0.1097], ["H", "2i", 0.2292, 0.2559, 0.6484], ["H", "2i", 0.2337, 0.8197, 0.4249], ["H", "2i", 0.2614, 0.3432, 0.4224], ["H", "2i", 0.2622, 0.6245, 0.3105], ["H", "2i", 0.263, 0.536, 0.082], ["H", "2i", 0.289, 0.057, 0.409], ["H", "2i", 0.424, 0.405, 0.131], ["H", "2i", 0.434, 0.876, 0.92], ["H", "2i", 0.44, 0.041, 0.876], ["H", "2i", 0.441, 0.065, 0.347], ["C", "2i", 0.0846, 0.9164, 0.0341], ["C", "2i", 0.1799, 0.4212, 0.8192], ["C", "2i", 0.2094, 0.4863, 0.6745], ["C", "2i", 0.2138, 0.6556, 0.6065], ["C", "2i", 0.2292, 0.37, 0.6039], ["C", "2i", 0.2326, 0.7062, 0.4704], ["C", "2i", 0.2489, 0.422, 0.4685], ["C", "2i", 0.2499, 0.5895, 0.4018], ["O", "2i", 0.0225, 0.8825, 0.7215], ["O", "2i", 0.0644, 0.5189, 0.8728], ["O", "2i", 0.0833, 0.7744, 0.0225], ["O", "2i", 0.2075, 0.9369, 0.0929], ["O", "2i", 0.2682, 0.2622, 0.8862], ["O", "2i", 0.2757, 0.9414, 0.5998], ["O", "2i", 0.3132, 0.4267, 0.1107], ["O", "2i", 0.325, 0.1, 0.3335], ["O", "2i", 0.334, 0.7015, 0.8107], ["O", "2i", 0.4997, 0.0655, 0.1193], ["S", "2i", 0.2118, 0.8066, 0.6901]]}}, "measured": ["Measured at an unlisted temperature: a = 7.760 Å, b = 8.500 Å, c = 10.641 Å, α = 70.98°, β = 87.90° and γ = 70.32° (Pan et al., Acta Crystallographica C, 2011; COD 2017983). The relaxed volume is 5.2% smaller. In the measured cell, the relaxed fractional coordinates put every atom but H within 0.27 Å of its measured place, and every H within 0.57 Å. A measured place of H is often rough, above all where it was found with X-rays, which hardly see H and put it too near the atom that it is bonded to."], "notes_on_the_results": {"notes": ["DFT reaches this structure both by itself and after a learned potential has taken the relaxation's first steps. No distortion of lower symmetry was looked for, except any that an order of spins or orbitals brings, so the crystal may be unstable against one.", "The lowest orders that were compared lie within 1 meV per magnetic atom of each other, so in this method the crystal would order only below about 10 K, if at all, unless other pairs of spins couple more strongly.", "Its volume ends 5% smaller than in the measured structure from which it began. The calculation leaves out thermal and zero-point expansion.", "Through its 9 O, Gd shares an edge with 1 Gd, and a corner with 1 S. Through its 3 O, S shares a corner with 1 Gd. That count leaves out C.", "The strongest bonds, judged by their lengths, form chains, and the shortest contact between those is H–O at 1.61 Å. Between atoms other than H it is O–O at 2.59 Å.", "The formation energy is relative to ferromagnetic hcp Gd, H₂ molecules, graphite, O₂ molecules and orthorhombic S₈.", "The magnetic order is undecided, since the lowest states are too close to rank with confidence.", "The band gap runs from the top of the valence bands at the zone-boundary point k = (0, 0, 0.5) in the majority spin to the bottom of the conduction bands at the zone-boundary point k = (0, 0.5, 0.5) in the other. The least direct gap within one spin lies at the zone-boundary point k = (0, 0.5, 0.5). Here k is in the reciprocal axes of the conventional cell."]}, "run_times": {"relaxation_and_ground_state": ["The learned potential PET-OMat, first guess at the structure, which DFT may not use (60 atoms): 17 s on 4 vCPUs (Intel Xeon).", "r²SCAN+rVV10 single point, 24 runs (spin-polarised): from 15 s (60 atoms, 18 k-points, light settings) to 39 s (120 atoms, 12 k-points, light settings) on 16 vCPUs, summing to 9.0 min.", "r²SCAN+rVV10 relaxation, 4 runs (60 atoms, spin-polarised): from 56 s (12 k-points, 14 steps) to 2.0 min (72 k-points, 2 steps) on 16 vCPUs (AMD EPYC), summing to 5.1 min.", "r²SCAN+rVV10 single point with band energies, 2 runs (60 atoms, 72 k-points, spin-polarised): 55 s (bands at 31 k-points) and 2.1 min (bands at 95 k-points) on 16 vCPUs (AMD EPYC).", "Together these used 4.6 vCPU-hours."]}}